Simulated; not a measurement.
{"material": "amorphous Al₅₂Si₂₈Hf₂₀ oxide", "family": "amorphous high-κ oxides", "design": {"base": "Al", "second": "Hf", "second_percent": 20, "third": "Si", "third_percent": 28, "fourth": null, "fourth_percent": 0, "nitrogen": 0}, "nominal_atomic_percent": {"Al": 18.98, "Hf": 7.3, "O": 63.5, "Si": 10.22}, "method": "One cell of this glass, which learned potentials quenched from the melt and DFT then relaxed. One cell's values scatter about the glass's. Springs kept the hot anions from pairing. So fast a quench leaves more disorder than a real glass has, and the composition may really crystallise or unmix. VASP then calculated the cells in r²SCAN+rVV10 at one k-point, without spin. A cell counts as relaxed if no force is over 0.15 eV/Å. A learned potential proposes how the ions follow a strain or a field, and directions in which it slides are pinned. That can leave one cell's modulus a fifth too high. The moduli are Voigt's averages, an upper bound. Neighbours are counted within 1.32 times the cation's usual distance to its three nearest anions, and their means are over the cations. The mean bond length averages each kind of bond's median. The formation energy is from the elements' crystals and molecules, whose runs had their own cutoff and k-meshes, with no correction. The electrons' responses are plain r²SCAN's. The spectrum is of independent electrons on a finer mesh, with the empty bands raised by HSE06's shift. Tauc's line is fitted where α is 30,000 to 200,000 per cm, and no gap is given where it ends well below the cells' lowest transitions. The index is at 633 nm, from ε∞ in a finite field, with that spectrum's dispersion.", "check_against_measurements": {"summary": "Against measurements on dense films and bulk glasses of oxides and oxynitrides, this method's mean error, and its root-mean-square error in a change, were: density 1% low and 5% (45 cases); Young's modulus 18% low and 21% (29 cases); index 1% high and 3% (34 cases); dielectric constant κ 3% low and 37% (76 cases); Tauc gap 13% low and 23% (31 cases, and 1 with no value). Over amorphous materials of all sorts, they were 1% high and 2% for 50 bond lengths, and 1% high and 13% for 53 coordination numbers. No formation energy or thermal conductivity was compared.", "properties": {"density": {"bar": "met", "least_change_taken_as_resolved": "12%"}, "Young's modulus": {"bar": "missed, with an error in a change of 21% (23% among films), against a bar of 11% and 64% for predicting no change", "least_change_taken_as_resolved": "26%"}, "refractive index": {"bar": "missed, with an error in a change of 4.1% among films, against a bar of 3.5% and 19% for predicting no change", "least_change_taken_as_resolved": "7%"}, "dielectric constant κ": {"bar": "missed, with an error in a change of 37% (45% among films), against a bar of 15% and 90% for predicting no change", "least_change_taken_as_resolved": "57%"}, "Tauc gap": {"bar": "missed, with an error in a change of 23%, against a bar of 9% and 39% for predicting no change", "least_change_taken_as_resolved": "26%"}, "mean bond length": {"bar": "missed, with an error in a change of 2.7% among films, against a bar of 2% and 22% for predicting no change", "least_change_taken_as_resolved": "4%"}, "mean coordination number": {"bar": "missed, with an error in a change of 13% (15% among films), against a bar of 10% and 69% for predicting no change", "least_change_taken_as_resolved": "17%"}}}, "atoms_in_the_cell": {"Al": 18, "Hf": 7, "O": 61, "Si": 10}, "density_g_per_cm3": 4.285, "youngs_modulus_gpa": 106.263, "mean_coordination": 4.657, "mean_bond_length_angstrom": 1.833, "formation_energy_ev_per_atom": -3.224, "bulk_modulus_gpa": 74.691, "shear_modulus_gpa": 42.072, "failures": [], "structure_from_the_learned_potential": {"cubic_cell_side_angstrom": 10.522, "positions_angstrom": {"Al": [[3.096, 7.284, 10.017], [2.734, 1.52, 9.593], [0.845, 7.151, 6.347], [4.946, 0.751, 5.908], [8.453, 8.142, 7.357], [1.261, 1.468, 1.87], [9.984, 9.177, 4.852], [5.679, 0.429, 8.527], [5.504, 5.697, 0.776], [3.719, 7.318, 6.964], [6.408, 0.822, 2.862], [1.606, 7.276, 3.305], [2.37, 10.312, 3.814], [1.043, 2.584, 4.872], [8.571, 4.035, 5.21], [5.97, 7.938, 9.286], [2.574, 5.011, 4.756], [10.193, 2.033, 7.129]], "Hf": [[2.164, 4.419, 7.667], [2.263, 10.271, 6.796], [6.955, 5.159, 8.143], [2.505, 4.257, 0.341], [0.171, 6.488, 10.508], [10.376, 4.662, 2.511], [0.157, 9.681, 9.797]], "O": [[7.32, 8.622, 6.116], [3.315, 6.246, 3.648], [10.183, 8.277, 3.274], [2.865, 8.581, 3.422], [1.429, 1.333, 3.63], [8.562, 2.172, 0.129], [6.995, 3.337, 5.135], [2.164, 3.58, 5.867], [5.402, 7.732, 3.058], [1.087, 1.314, 6.423], [9.406, 5.842, 9.107], [8.664, 5.123, 6.664], [4.511, 4.15, 4.37], [0.258, 3.494, 8.034], [6.515, 0.425, 6.812], [4.156, 0.701, 10.255], [0.501, 4.505, 0.508], [1.192, 6.407, 1.882], [1.647, 0.289, 8.842], [5.536, 10.0, 1.763], [5.892, 4.783, 2.168], [1.196, 6.47, 4.793], [8.98, 4.85, 3.788], [7.737, 8.547, 2.329], [9.19, 6.28, 1.6], [8.331, 3.666, 8.5], [3.467, 0.166, 5.134], [10.178, 2.577, 2.188], [3.748, 8.665, 0.458], [1.898, 2.212, 0.451], [9.85, 2.835, 5.561], [9.444, 9.015, 8.519], [9.152, 1.245, 8.271], [1.338, 4.057, 3.697], [4.467, 7.92, 5.519], [2.135, 8.207, 7.072], [10.422, 0.451, 1.014], [9.833, 7.975, 6.175], [6.277, 9.579, 9.329], [7.213, 7.161, 8.267], [4.759, 2.42, 6.218], [6.145, 7.438, 0.558], [2.797, 0.17, 1.977], [8.04, 0.89, 2.344], [4.116, 0.24, 7.563], [6.529, 1.87, 9.014], [0.544, 5.691, 7.245], [3.796, 5.956, 0.516], [3.498, 3.705, 1.954], [9.771, 8.386, 0.62], [1.15, 9.614, 5.016], [3.122, 5.751, 6.493], [5.42, 2.19, 2.805], [5.621, 4.85, 6.759], [4.352, 7.431, 8.625], [2.034, 5.757, 9.387], [6.068, 5.07, 9.805], [6.195, 0.089, 4.473], [3.046, 3.212, 9.049], [8.817, 10.454, 5.128], [1.414, 8.096, 9.921]], "Si": [[5.512, 3.679, 5.634], [6.199, 8.43, 1.87], [8.085, 2.16, 9.114], [4.11, 7.608, 3.996], [9.18, 7.852, 2.033], [9.76, 4.822, 7.885], [3.974, 10.153, 0.94], [4.876, 3.703, 2.781], [7.312, 10.133, 5.629], [9.182, 1.517, 1.441]]}}, "structure_relaxed_by_dft": {"cubic_cell_side_angstrom": 10.505, "positions_angstrom": {"Al": [[3.088, 7.281, 10.003], [2.728, 1.53, 9.579], [0.849, 7.127, 6.32], [4.941, 0.74, 5.916], [8.45, 8.109, 7.324], [1.252, 1.466, 1.872], [9.978, 9.161, 4.837], [5.658, 0.431, 8.538], [5.502, 5.679, 0.782], [3.72, 7.311, 6.957], [6.39, 0.812, 2.866], [1.629, 7.245, 3.28], [2.37, 10.299, 3.81], [1.032, 2.58, 4.864], [8.545, 4.033, 5.199], [5.967, 7.933, 9.275], [2.576, 4.993, 4.74], [10.171, 2.02, 7.119]], "Hf": [[2.16, 4.415, 7.652], [2.255, 10.253, 6.787], [6.956, 5.161, 8.136], [2.49, 4.261, 0.351], [0.17, 6.481, 10.472], [10.346, 4.659, 2.505], [0.151, 9.671, 9.772]], "O": [[7.308, 8.594, 6.09], [3.318, 6.234, 3.636], [10.182, 8.27, 3.257], [2.866, 8.57, 3.419], [1.419, 1.329, 3.63], [8.547, 2.19, 0.132], [6.973, 3.326, 5.12], [2.155, 3.576, 5.856], [5.404, 7.718, 3.05], [1.087, 1.319, 6.409], [9.362, 5.827, 9.088], [8.645, 5.125, 6.644], [4.488, 4.137, 4.375], [0.263, 3.48, 8.023], [6.512, 0.414, 6.823], [4.153, 0.71, 10.237], [0.479, 4.493, 0.498], [1.207, 6.39, 1.849], [1.65, 0.295, 8.83], [5.524, 9.988, 1.764], [5.89, 4.774, 2.181], [1.194, 6.443, 4.766], [8.948, 4.856, 3.782], [7.728, 8.543, 2.321], [9.18, 6.276, 1.592], [8.324, 3.649, 8.462], [3.468, 0.169, 5.129], [10.153, 2.574, 2.195], [3.746, 8.652, 0.462], [1.895, 2.215, 0.458], [9.826, 2.837, 5.557], [9.454, 8.985, 8.473], [9.139, 1.226, 8.272], [1.335, 4.042, 3.68], [4.474, 7.909, 5.516], [2.13, 8.187, 7.058], [10.401, 0.454, 1.009], [9.82, 7.944, 6.139], [6.267, 9.576, 9.355], [7.202, 7.164, 8.252], [4.757, 2.412, 6.237], [6.141, 7.419, 0.552], [2.795, 0.173, 1.979], [8.016, 0.881, 2.335], [4.113, 0.222, 7.558], [6.505, 1.877, 9.011], [0.539, 5.686, 7.245], [3.797, 5.951, 0.511], [3.487, 3.703, 1.958], [9.76, 8.383, 0.607], [1.156, 9.598, 5.015], [3.107, 5.752, 6.477], [5.401, 2.178, 2.806], [5.611, 4.858, 6.754], [4.348, 7.426, 8.616], [2.02, 5.758, 9.382], [6.073, 5.046, 9.801], [6.185, 0.089, 4.478], [3.04, 3.215, 9.037], [8.819, 10.441, 5.133], [1.418, 8.096, 9.896]], "Si": [[5.496, 3.676, 5.64], [6.191, 8.417, 1.858], [8.066, 2.154, 9.1], [4.115, 7.597, 3.992], [9.17, 7.85, 2.022], [9.739, 4.804, 7.869], [3.974, 10.143, 0.939], [4.866, 3.693, 2.786], [7.308, 10.118, 5.63], [9.16, 1.517, 1.439]]}}, "run_times": ["melt and quench on the learned potential PET-MAD-S 1.6 (with VASP's single points, to correct its pressure), 6 runs (96 to 104 atoms): 6,635 to 9,510 s each on 4 vCPUs (AMD EPYC).", "r²SCAN+rVV10 relaxation in VASP, 6 runs (96 to 104 atoms): 324 to 942 s each on 16 vCPUs (AMD EPYC, Intel Xeon).", "r²SCAN response to a field in VASP, 4 runs (96 to 104 atoms): 643 to 2,367 s each on 16 vCPUs (AMD EPYC, Intel Xeon).", "r²SCAN+rVV10 force constants in VASP, 4 runs (96 to 104 atoms): 405 to 1,163 s each on 16 vCPUs (AMD EPYC).", "r²SCAN+rVV10 elastic constants in VASP, 6 runs (96 to 104 atoms): 676 to 1,514 s each on 16 vCPUs (AMD EPYC).", "HSE06 levels in VASP, 4 runs (96 to 104 atoms): 97 to 284 s each on 16 vCPUs (AMD EPYC, Intel Xeon).", "r²SCAN optical spectrum in VASP, 4 runs (96 to 104 atoms): 398 to 632 s each on 16 vCPUs (AMD EPYC, Intel Xeon)."]}